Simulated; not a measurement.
{"formula": "Ni3TeO6", "space_group": "R3", "property": "relaxed structure and ground state", "method": {"name": "PBE", "program": "VASP 6.6.1", "in_general": "The crystal is relaxed with density functional theory in VASP, a plane-wave PAW code, using PBE, a GGA functional, with spin. DFT starts from a learned potential's guess (PET-MAD or PET-OMat) where that lies near the starting structure, and from the starting structure too where the guess goes far. A few collinear magnetic orders are tried wherever a moment survives, and the relaxation keeps the starting symmetry unless such an order lowers it. All this is at 0 K, for perfectly ordered crystals, without zero-point energy, spin–orbit coupling, a Hubbard U or long-range dispersion forces. VASP gives the energies, forces and stresses, and our own optimiser moves the atoms and the cell, with the stress corrected for the finite cutoff."}, "structure": {"cell": {"a": 5.146, "c": 13.965}, "sites": [["Ni", "3a", 0, 0, 0], ["Ni", "3a", 0, 0, 0.2016], ["Ni", "3a", 0, 0, 0.495], ["Te", "3a", 0, 0, 0.6939], ["O", "9b", 0.0285, 0.6778, 0.7619], ["O", "9b", 0.0329, 0.3683, 0.2659]], "relaxed_in": "PBE", "starting_structure": "a measured one from the Crystallography Open Database", "before_relaxation": {"space_group": "R3", "cell": {"a": 5.109, "c": 13.767}, "sites": [["Ni", "3a", 0, 0, 0], ["Ni", "3a", 0, 0, 0.2017], ["Ni", "3a", 0, 0, 0.4939], ["Te", "3a", 0, 0, 0.6958], ["O", "9b", 0.032, 0.6917, 0.7659], ["O", "9b", 0.04, 0.3702, 0.2718]]}}, "values": {"volume_Å3_per_atom": 10.68, "density_g_per_cm3": 6.22, "formation_energy_eV_per_atom": -0.798, "band_gap_eV": 0.37, "least_direct_gap_eV": 0.51, "magnetic_order": "ferrimagnetic", "net_spin_moment_μB_per_formula_unit": 2.0, "largest_atomic_spin_moment_μB": 1.5}, "measured": ["Measured at 292 K: a = 5.109 Å and c = 13.767 Å (Becker and Berger, Acta Crystallographica E, 2006; COD 2211031). The relaxed volume is 2.9% larger. In the measured cell, the relaxed fractional coordinates put every atom within 0.07 Å of its measured place."], "notes_on_the_results": {"notes": ["Relaxed Ni₃TeO₆: space group R3, 10 atoms in the primitive cell, 10.68 Å³ per atom, 6.22 g/cm³", "Neighbours: Ni1 has 6 O (3 at 2.03 and 3 at 2.08 Å) [NiO₆ octahedron, angles 83 to 100°]. Ni2 has 6 O (3 at 2.03 and 3 at 2.18 Å) [NiO₆ octahedron, angles 79 to 102°]. Ni3 has 6 O (3 at 2.04 and 3 at 2.12 Å) [NiO₆ octahedron, angles 78 to 101°]. Te has 6 O (3 at 1.98 and 3 at 2.03 Å) [TeO₆ octahedron, angles 82 to 99°]. O1 has 1 Te at 1.98 Å and 3 Ni (1 at 2.04, 1 at 2.08 and 1 at 2.18 Å). O2 has 3 Ni (2 at 2.03 and 1 at 2.12 Å) and 1 Te at 2.03 Å. The shortest Ni–Ni distance is 2.82 Å.", "Formation energy: −0.798 eV per atom, from ferromagnetic fcc Ni (space group Fm-3m), trigonal Te (space group P3_121) and O₂ molecules.", "Magnetism: ferrimagnetic, with a net moment of 2.00 μB per formula unit (μ₀M = 0.218 T). Spins are opposed in all of the Ni1–Ni2 pairs at 2.82 Å and in none of the Ni2–Ni3 pairs at 3.02 Å. The moments within atomic spheres, whose radii are about 0.4 of each atom's shortest bond and so grow with it, are Ni1 −1.38, Ni2 1.50, Ni3 1.45, O2 0.09 μB.", "This is the lowest state found from 17 collinear starts. On the structure relaxed from parallel spins, rougher runs with fewer k-points give the states these energies in meV per Ni, by the share of pairs that are opposed: this order (all of Ni1–Ni2 at 2.84 Å, none of Ni2–Ni3 at 3.04 Å, all of Ni1–Ni2 at 3.48 Å and all of Ni1–Ni3 at 3.82 Å), −49; none of Ni1–Ni2 at 2.84 Å, none of Ni2–Ni3 at 3.04 Å, all of Ni1–Ni2 at 3.48 Å and all of Ni1–Ni3 at 3.82 Å, −43; none of Ni1–Ni2 at 2.84 Å, all of Ni2–Ni3 at 3.04 Å, none of Ni1–Ni2 at 3.48 Å and all of Ni1–Ni3 at 3.82 Å, −35; parallel, 0. With each relaxed and with the full k-points, this state lies 58 meV per Ni below parallel spins. The list leaves out further states, from −33 up.", "Band gap (PBE): 0.37 eV, from the top of the valence bands at a point near k = (0, 0, 1.06) in the minority spin to the bottom of the conduction bands at Γ in the other. The least direct gap within one spin is 0.51 eV, at a point near k = (0, 0, 0.02). Here k is in the reciprocal axes of the conventional cell."]}, "run_times": {"this_calculation": ["VASP, PBE single point, 10 runs (10 atoms): from 17 s (98 k-points, light settings) to 2.0 min (108 k-points, spin-polarised, light settings) on 16 vCPUs, summing to 11 min.", "VASP, PBE single point, 12 runs (20 atoms, spin-polarised, light settings): from 51 s (49 k-points) to 3.8 min (54 k-points) on 32 vCPUs, summing to 25 min.", "The learned potential PET-OMat, finite-difference Hessian to precondition DFT's relaxation, 3 runs: from 10 s (10 atoms) to 11 s (20 atoms) on 4 vCPUs (AMD EPYC), summing to 32 s.", "VASP, PBE relaxation, 2 runs (10 atoms, 98 k-points, spin-polarised, 4 steps): 1.9 to 2.9 min each on 16 vCPUs (AMD EPYC).", "VASP, PBE relaxation (20 atoms, 49 k-points, spin-polarised, 3 steps): 3.9 min on 32 vCPUs (AMD EPYC).", "VASP, PBE single point with band energies (10 atoms, 6×6×6 k-mesh, bands at 265 k-points, spin-polarised): 6.3 min on 16 vCPUs (AMD EPYC).", "Together these used 21 vCPU-hours."]}}